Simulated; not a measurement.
{"formula": "KLa5V2O13", "space_group": "C2/m", "property": "band gap", "method": {"name": "HSE06, without phonons or spin–orbit coupling, but for the values that name the coupling", "program": "dft"}, "values": {"band_gap_eV": 4.41, "gap_type": "direct", "valence_top_at": "Γ", "conduction_bottom_at": "Γ", "least_direct_gap_eV": 4.41, "band_gap_with_spin_orbit_eV": 4.4}, "structure": {"cell": {"a": 20.199, "b": 5.936, "c": 12.587, "beta": 118.2}, "sites": [["K", "4g", 0, 0.2487, 0], ["La", "4i", 0.0314, 0, 0.6666], ["La", "4i", 0.1908, 0, 0.4119], ["La", "4i", 0.2379, 0, 0.7427], ["La", "4i", 0.3347, 0, 0.1146], ["La", "4i", 0.3915, 0, 0.4433], ["V", "4i", 0.1551, 0, 0.0544], ["V", "4i", 0.4411, 0, 0.7416], ["O", "4h", 0, 0.2434, 0.5], ["O", "4i", 0.0801, 0, 0.9154], ["O", "4i", 0.1276, 0, 0.161], ["O", "4i", 0.3854, 0, 0.8071], ["O", "4i", 0.4668, 0, 0.1496], ["O", "8j", 0.0761, 0.2665, 0.3495], ["O", "8j", 0.1374, 0.2504, 0.7298], ["O", "8j", 0.2111, 0.2333, 0.07], ["O", "8j", 0.2169, 0.2459, 0.5823]], "relaxed_in": "r²SCAN", "starting_structure": "a calculated one from the Materials Project"}, "ground_state": {"method": "r²SCAN", "program": "dft", "energy_above_hull_meV_per_atom": 0, "band_gap_eV": 3.28, "magnetic_order": "none"}, "notes_on_the_results": {"notes": ["The gap with spin–orbit coupling is HSE06's, less the 0.01 eV that the coupling takes from the gap in r²SCAN on this structure."], "on_the_method": {"known_error": "In our tests on 35 oxides of early transition metals to which it gave over 4 eV, HSE06's gap was always wider than the measured one, mostly an edge of absorption, by 1.0 eV on average."}}, "run_times": {"this_property": ["HSE06 single point with band energies (42 atoms, 12 k-points, bands at 4 k-points): 40 s on 32 vCPUs (AMD EPYC).", "r²SCAN+SOC single point with band energies (42 atoms, 24 k-points, with a search for the band edges over many further k-points): 82 s on 16 vCPUs (AMD EPYC).", "Together these used 43 vCPU-minutes.", "Of these, the runs added for a study of the band edges with spin–orbit coupling (methods run: r²SCAN+SOC) used 22 vCPU-minutes.", "A calculation may also rest on runs that weren't added for it."]}}